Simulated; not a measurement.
{"formula": "Cu2CdGeTe2Se2", "space_group": "C2", "property": "point defect", "of": {"defect": "Te vacancy"}, "method": {"name": "r²SCAN+rVV10 supercell at one k-point, searched from several starting structures in PBEsol, corrected for its size, and set against HSE06's band edges", "program": "VASP 6.6.1, with our DFT code for the band edges and the permittivity, and pydefect 0.10.1 for the correction", "known_error": "Seven anion vacancies' levels were 0.6 eV from measured ones on average; formation energies were 0.5 eV off for Schottky and Frenkel pairs, nearly all in halides, and a like calculation of neutral oxygen vacancies was 0.8 eV off."}, "notes": ["The remaining notes are on the crystal's structure and ground state.", "The ground state's two gaps alone don't show whether spin–orbit coupling has inverted the bands.", "r²SCAN+rVV10 puts Cu's and Ag's filled d levels too high, so such a compound's gap is typically 0.6 to 1.1 eV too narrow, and can close."], "caution": "Some of these results are doubtful; see the notes after them.", "values": {"host_band_gap_eV": 0.79, "stable_charges": [0], "further_charges_may_be_stable": true, "transition_levels": [], "formation_energy_with_fermi_level_at_valence_band_top_eV": {"0": 1.74}, "formation_energy_with_fermi_level_in_mid_gap_eV": 1.74, "growth_for_these_energies": {"favours_the_defect": "most", "chemical_potentials_from_elements_at_0_K_eV": {"Te": -0.14}, "in_equilibrium_with": ["the phases into which the crystal would decompose, in its place", "elemental Ge", "solid GeTe from Alexandria"]}, "opposite_growth": {"chemical_potentials_from_elements_at_0_K_eV": {"Te": -0.08}, "in_equilibrium_with": ["the phases into which the crystal would decompose, in its place", "solid CdSe from the Materials Project", "solid GeTe from Alexandria", "solid Cu₅Ge₂Se₇ (structure by analogy)", "solid Cu₃GeTe₄ (structure by analogy)", "solid Cd₂GeSe₄ (structure by analogy)"], "adds_to_formation_energy_eV": 0.06}}, "structure": {"cell": {"a": 12.835, "b": 5.953, "c": 5.943, "beta": 116.65}, "sites": [["Cu", "4c", 0.2498, 0, 0.2764], ["Cd", "2a", 0, 0.4912, 0], ["Ge", "2b", 0, 0.0285, 0.5], ["Te", "4c", 0.1401, 0.7749, 0.8708], ["Se", "4c", 0.1336, 0.2421, 0.3976]], "relaxed_in": "r²SCAN+rVV10", "starting_structure": "a calculated one from the Open Quantum Materials Database"}, "ground_state": {"method": "r²SCAN+rVV10", "program": "our DFT code", "energy_above_hull_meV_per_atom": 21, "magnetic_order": "none"}, "notes_on_the_results": {"notes": ["Charges from +2 to 0 were calculated, in a supercell of 48 atoms whose images lie 11.0 Å apart. There, at one mean-value k-point, away from Γ, VASP relaxed six defect structures with PBEsol, and then, with r²SCAN+rVV10, the best at each charge that the defect held. A relaxation stops, often at its first step in the second functional, once it is predicted to gain under 4 meV more in the first or 8 meV in the second, and that gain is counted. One that runs out of steps may have up to 50 meV left. The size correction (after Kumagai and Oba) uses a static permittivity of 12.5 to 13.6 by axis, from our DFT code's perturbation theory with r²SCAN. That functional gives this crystal a direct gap of only 0.20 eV, so the permittivity is a rough one, from a coarse k-mesh that avoids the points of high symmetry.", "Aligned by the mean electrostatic potential, HSE06's valence-band top lies 0.45 eV below r²SCAN+rVV10's, and its conduction-band bottom 0.15 eV above r²SCAN+rVV10's, whose gap is 0.19 eV with the supercell's settings. These values leave out spin–orbit coupling, which narrows the ground state's gap by 0.07 eV. Unless it is said below, a deep level stays put while those edges move, so its depth changes by that edge's shift.", "The defect is neutral at every Fermi level, with no level in the gap.", "At a charge of 0, its 2 nearest Cu (at first 2.56 Å away) move about 0.5 Å outwards, its nearest Ge (at first 2.61 Å away) moves about 0.6 Å inwards, and its nearest Cd (at first 2.81 Å away) moves about 0.3 Å outwards.", "These energies put the crystal 21 meV per atom above its competing phases of other formulas, which is within the functional's error, so it is taken as level with them, which narrows the chemical potentials' range or fixes them.", "No run was made at a negative charge, since the search stops where PBEsol shows no level of the defect's own for more electrons, so such a state isn't ruled out."]}, "run_times": {"this_property": ["Our DFT code, r²SCAN single point, 2 runs (8 atoms): 12 s (48 k-points) and 20 s (200 k-points) on 4 vCPUs (AMD EPYC).", "Our DFT code, r²SCAN single point with band energies (8 atoms, 135 k-points, bands at 179 k-points): 12 s on 16 vCPUs (Intel Xeon).", "Our DFT code, r²SCAN single point with band energies (8 atoms, 135 k-points, bands at 5 k-points): 14 s on 4 vCPUs (AMD EPYC).", "Our DFT code, HSE06 single point with band energies, 2 runs (8 atoms, 75 k-points): 2.1 min (bands at 1 k-point) and 2.5 min (bands at 5 k-points) on 16 vCPUs (AMD EPYC).", "Our DFT code, HSE06 single point (8 atoms, 75 k-points): 99 s on 16 vCPUs (AMD EPYC).", "Our DFT code, r²SCAN single point with band energies (8 atoms, 5×5×5 k-mesh, bands at 4 k-points): 20 s on 4 vCPUs (AMD EPYC).", "Our DFT code, r²SCAN DFPT permittivity and Born charges with their ground state (8 atoms, 42 k-points): 3.2 min on 16 vCPUs (AMD EPYC).", "Our DFT code, r²SCAN DFPT Γ-point phonons with their ground state (8 atoms, 42 k-points): 15 min on 16 vCPUs (AMD EPYC).", "pydefect, finite-size charge corrections, 3 runs: 2 s each on 4 vCPUs (AMD EPYC), summing to 6 s.", "Its runs, timed or not, include those on the perfect crystal, and any on an element, but not those behind its hull of competing phases."]}}